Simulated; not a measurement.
{"formula": "NaInSn2Br8", "space_group": "P2/m", "property": "Bader charges", "method": {"name": "r²SCAN+rVV10, with Bader's analysis of the density", "program": "our DFT code", "known_error": "In our tests on over 100 crystals, our DFT code's and VASP's mean charges of an element differed by 0.01 e in the median, and by about 0.3 e at most, in perchlorates, where our DFT code's match a calculation with all the electrons."}, "notes": ["A Bader charge is not an oxidation state: in a salt it's usually smaller, and in an alloy it also counts how the atoms share the space.", "Our own script averages the atoms' charges, and gives any maximum of the density on a bond between two like atoms of a non-metal or metalloid to those atoms.", "The values leave out spin–orbit coupling.", "The remaining notes are on the crystal's structure and ground state.", "The gap of a halide in r²SCAN+rVV10 is typically 25 to 35% too narrow, by our tests."], "structure": {"cell": {"a": 6.574, "b": 8.296, "c": 7.046, "beta": 91.79}, "sites": [["Na", "1a", 0, 0, 0], ["In", "1b", 0, 0.5, 0], ["Sn", "2l", 0.5, 0.2532, 0.5], ["Br", "2m", 0.2627, 0, 0.6491], ["Br", "2n", 0.2097, 0.5, 0.6818], ["Br", "4o", 0.2452, 0.2635, 0.1421]], "relaxed_in": "r²SCAN+rVV10", "starting_structure": "a calculated one from the Alexandria database"}, "values": {"mean_charges_e": {"Na": 0.87, "In": 1.53, "Sn": 1.21, "Br": -0.6}, "mean_basin_volumes_Å3": {"Na": 9.6, "In": 15.4, "Sn": 23.6, "Br": 38.6}}, "ground_state": {"method": "r²SCAN+rVV10", "program": "our DFT code", "energy_above_hull_meV_per_atom": 48, "magnetic_order": "none"}, "run_times": {"this_property": ["Our DFT code, r²SCAN+rVV10 single point with Bader charges (12 atoms, 96 k-points): 21 s on 16 vCPUs (Intel Xeon)."]}}